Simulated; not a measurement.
{"formula": "K2CeCdS4", "space_group": "P2/m", "property": "refractive index and optical absorption", "method": {"name": "r²SCAN+rVV10 by independent particles, moved to HSE06's gap, without excitons, local fields, phonons or spin–orbit coupling", "program": "dft", "known_error": "In our tests on 54 crystals with direct gaps over 1.2 eV, it missed the refractive index measured below the gap by 3% on average, while Abbe numbers were about a quarter too high, and absorption near the edge was often only half the measured."}, "notes": ["The onsets share the error of HSE06's gap. In our three tests on gaps that end in an empty f level, HSE06 without spin–orbit coupling lay 0 to 1.1 eV above the measured optical gap.", "Coordinates of k are in the reciprocal axes of the conventional cell.", "The remaining notes are on the crystal's structure and ground state.", "r²SCAN leaves the 4f electron of trivalent Ce at the Fermi level, which can make an insulator a metal. A partly filled 4f shell has several states in r²SCAN, and a calculation can end in one that is up to 0.1 eV per atom above the lowest."], "caution": "Some of these results are doubtful; see the notes after them.", "values": {"refractive_index_at_long_wavelengths": 2.3, "electronic_permittivity": 5.29, "refractive_index_at_589_nm": 2.57, "refractive_index_at_589_nm_by_polarisation": {"nearly perpendicular to the ab plane": 2.31, "along b": 2.67, "at 9° from a": 2.73}, "birefringence_at_long_wavelengths": 0.221, "birefringence_at_589_nm": 0.419, "abbe_number": null, "onset_of_direct_absorption_at_1_per_μm_eV": 2.23, "onset_above_band_gap_eV": 0.36, "onset_of_direct_absorption_at_10_per_μm_eV": 2.57, "direct_absorption_at_589_nm_per_μm": 0, "efficiency_of_an_ideal_solar_cell_0.5_μm_thick_by_direct_absorption_percent": 14.3}, "structure": {"cell": {"a": 6.848, "b": 4.078, "c": 7.679, "beta": 108.71}, "sites": [["K", "1a", 0, 0, 0], ["K", "1e", 0.5, 0.5, 0], ["Ce", "1f", 0, 0.5, 0.5], ["Cd", "1g", 0.5, 0, 0.5], ["S", "2m", 0.2274, 0, 0.7097], ["S", "2n", 0.264, 0.5, 0.3006]], "relaxed_in": "r²SCAN+rVV10", "starting_structure": "a calculated one from the Alexandria database"}, "ground_state": {"method": "r²SCAN+rVV10", "program": "dft", "energy_above_hull_meV_per_atom": 26, "magnetic_order": "none"}, "notes_on_the_results": {"notes": ["Every transition is moved up by 1.09 eV, which makes the least direct gap 2.13 eV, as in HSE06. The band gap in HSE06 is 1.87 eV, and without phonons nothing is absorbed between the two.", "The transition across r²SCAN+rVV10's least direct gap, at the zone-boundary point k = (0.5, 0, 0), is forbidden or nearly so: its Kane energy 2|p|²/m is under 0.01 eV. No transition at that point up to 3.0 eV higher has a mean Kane energy of 1 eV.", "Some polarisation reaches 1 per μm at 2.20 eV, and at 2.40 eV all of them do, a spread of 0.20 eV. The first polarisation lies along b and the last perpendicular to the ab plane, 90° apart.", "Up to 9 eV, the mean ε₂, smoothed by 0.1 eV, has 5 peaks, of which the lowest in energy and the most prominent are 3.0 at 2.8 eV, 3.8 at 4.3 eV, 5.0 at 5.0 eV and 6.6 at 7.6 eV.", "The mean index rises by 0.3057 from 656 to 486 nm, for an Abbe number of 5.2, which doesn't count, since the crystal absorbs at or near those wavelengths.", "Sunlight (AM1.5G) offers 17.6 mA/cm² above the band gap of 1.87 eV, of which a film 500 nm thick on a mirror, with no reflection at its front, absorbs 9.9 by direct transitions. With only the radiative loss of a perfect absorber with that gap, a film's efficiency would be 14.3%. That is as uncertain as the absorption near the edge.", "The shift exceeds the gap that it corrects, so the strength of the absorption near the edge is uncertain. r²SCAN+rVV10 misplaces the f levels of Ce, so the transitions from or to them are unreliable.", "Spin–orbit coupling, which is left out, narrows the least direct gap by 0.12 eV, and may move the onsets by as much. The absorption at 589 nm could then be much stronger.", "The remaining notes are on the crystal's structure and ground state.", "At its size, the gap in r²SCAN+rVV10 is typically 20 to 40% too narrow, by our tests, and can be under half the real one.", "Its Ce comes out tetravalent, with no moment, which is doubtful in a compound without N, O, F or Cl: in our tests Ce was trivalent in all 30 such compounds that had a gap and a measured structure, though most of their formulas ask for that. So the real crystal, if it exists, may have moments on Ce, and then a narrower gap or none, whatever the method's usual error."]}, "run_times": {"this_property": ["HSE06 single point with band energies (8 atoms, 80 k-points, bands at 6 k-points): 4.0 min on 16 vCPUs (Intel Xeon).", "r²SCAN+rVV10 single point with independent-particle optics (8 atoms, 96 k-points, 48-point k-mesh for the optics, 87 bands, k·p interpolation between the k-points): 67 s on 4 vCPUs (Intel Xeon).", "r²SCAN+rVV10 single point with independent-particle optics (8 atoms, 96 k-points, 1 k-point for the optics, 25 empty bands): 41 s on 4 vCPUs (Intel Xeon).", "Together these used 72 vCPU-minutes."]}}